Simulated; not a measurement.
{"material": "perovskite SrTiO₃ with 4 Ca for Sr in 8 formula units, with its cations in a quasi-random order, as a (110) film at 0% biaxial strain", "wanted": "its permittivity, soft modes and gap, as a capacitor's dielectric", "series": ["perovskite SrTiO₃ with 4 Ca for Sr in 8 formula units, with its cations in a quasi-random order, as a (hkl) film at 0% biaxial strain: the film's plane changes", "perovskite SrTiO₃ with 4 M for Sr in 8 formula units, with its cations in a quasi-random order, as a (110) film at 0% biaxial strain: M changes", "perovskite SrTiO₃ with 4 Ca for Sr in 8 formula units, with its cations in a quasi-random order, as a (110) film under biaxial strain: the strain changes"], "method": "Plane-wave PAW DFT in VASP 6.6.1 (a patched build, r10), at 0 K and without spin, in a neutral periodic cell, Sr₄Ca₄Ti₈O₂₄. It has a cutoff of 600 eV, mostly the GW potentials, a correction for Pulay stress, and 8 k-points, moved a quarter of a step off Γ. Its cations' order is the one in that cell whose pair correlations are nearest to a random alloy's. The learned potential PET-MAD searched for distortions from 33 shaken starts, and PBEsol relaxed its lowest 3 minima and went on from the lowest. As the cell repeats, its added Ca atoms form an endless network of sites under 4 Å apart. Each functional relaxed the atoms and the lattice itself, and went on downhill wherever a vibration at Γ was unstable, alone or with a strain, whose stiffness was taken from the learned potential. So only distortions with this cell's period were tried. The film is a bulk cell with no surfaces, which can stretch and shear out of its plane. Its strain is counted from the stress-free cell's lattice in the same functional, made cubic at its own volume, and is positive in tension. Force constants are by central differences: along all 117 directions in PBEsol, and along the soft and polar ones (18 in r²SCAN+rVV10 and 17 in the LDA) in the others, with PBEsol's between the rest. Optical permittivities and Born charges are by perturbation theory, which VASP doesn't have for meta-GGAs. So each permittivity that is labelled r²SCAN+rVV10 has that functional's structure and forces, but PBEsol's optical part and Born charges on that structure. For fields of 1 MV/cm, the atoms are relaxed at fixed strain under the field's forces on their zero-field Born charges, with the symmetry that the field leaves. Gaps are on a finer mesh through Γ. A hybrid's is for the r²SCAN+rVV10 structure, as PBEsol's gap there plus the hybrid's change from it on a coarse mesh. The dielectric-dependent hybrid is PBE0 with its share of exact exchange set to 1 over PBEsol's mean optical permittivity there.", "definitions": "Permittivities are relative and at fixed strain, for one domain with classical ions at 0 K, and have no part from moving walls, hopping defects or carriers. a, b and c are the conventional axes of the ideal perovskite structure, as this cell deforms them. Where it shears them, values along a, b and c are along the three perpendicular directions that lie nearest to them. A mean is a third of the trace. A numerical range is for every force constant being 0.1 eV/Å² stiffer or softer, and a permittivity is given as over a value where a direction that carries a dipole is too flat to resolve. The permittivity between two fields is the change in electric displacement over the change in field, each applied to the relaxed cell. An axis's soft mode is the lowest transverse vibration that gives at least a tenth of the ions' permittivity along it, or else the one that gives most. Where several give about a tenth, a slight change in the forces can change which that is. Even with no strain, a film's plane can split equal vibrations, and so their share. A negative frequency is an imaginary one. A polar distortion is one that allows a polarisation which the ions on their ideal sites wouldn't, and may be only a dopant's off-centring. Shifts are from the nearest ideal sites, less the anions' mean shift. Their polarisation has no part from the electrons, and includes that of the atoms that move around a dopant or vacancy, which isn't ferroelectricity. Space groups hold within 0.012 Å, and coordinations are Hoppe's effective ones. A cell's framework is the bonds of the cations on Ti's sites, up to 1.3 times each one's mean length. The cell counts as its phase while it keeps most of the ideal framework's bonds, gains few others, and keeps roughly its shape, so it may be tilted, distorted, or rebuilt around a dopant.", "known_errors": ["Against measurements, where the first method is judged by marks that were set beforehand. In these checks alone, a cell with any polar distortion counts as having a 1/ε of 0, since none of the measured crystals is ferroelectric.", "1/ε of titanates and KTaO₃ at room temperature, in r²SCAN+rVV10, PBEsol and the LDA: 5 values are off by a mean 46%, 61% and 32%, or with signs −43%, −61% and −12% (mark 20%). That misses. Scored again afterwards, with each polar cell's own permittivity: 5 values are off by a mean 36%, 42% and 32%, or with signs −33%, −41% and −12%.", "1/ε of rutile, titanates and BaZrO₃ under 50 K, in r²SCAN+rVV10, PBEsol and the LDA: 6 values are off by a mean 32%, 49% and 31%, or with signs −27%, −49% and −2.7% (mark 20%). That misses.", "1/ε between undoped oxides or their axes, in r²SCAN+rVV10, PBEsol and the LDA: 20 changes are off by 23%, 24% and 26% of their mean size (mark 50%); the sign is right in 20, 20 and 20 of 20 (mark 80%). That passes. Scored again afterwards, with each polar cell's own permittivity: 20 changes are off by 24%, 26% and 26% of their mean size; the sign is right in 20, 19 and 20 of 20.", "1/ε with doping or alloying, in rutile, perovskites and MgO, where Al in rutile has only a sign, in r²SCAN+rVV10, PBEsol and the LDA: 7 changes are off by 132%, 122% and 136% of their mean size (mark 50%); the sign is right in 8, 5 and 7 of 10 (mark 80%). That misses. Scored again afterwards, with each polar cell's own permittivity: 7 changes are off by 62%, 72% and 63% of their mean size; the sign is right in 8, 6 and 7 of 10.", "Whether a crystal, alloy or strained film is ferroelectric when cold, in r²SCAN+rVV10, PBEsol and the LDA: it's right in 17, 15 and 17 of 19 (mark 80%). That passes.", "Anatase's soft mode under strain, with no measurement on strained rutile, in r²SCAN+rVV10, PBEsol and the LDA: 3 changes are off by 113%, 121% and 62% of their mean size (mark 50%); the sign is right in 3, 3 and 3 of 3 (mark 100%). That misses.", "SrTiO₃'s permittivity between ±1 MV/cm at room temperature, from a fit that is probably extrapolated, and which of two directions in rutile a field lowers more, in r²SCAN+rVV10, PBEsol and the LDA: 1 value is off by 39%, 54% and 17%, or with signs 39%, 54% and 17% (mark 30%); the sign is right in 1, 1 and 1 of 1 (mark 100%). That misses.", "Undoped oxides' soft modes at room temperature, in r²SCAN+rVV10, PBEsol and the LDA: 11 values are off by a mean 17%, 27% and 15%, or with signs −14%, −27% and −9% (mark 15%). That misses.", "Lattice constants from rutile to RuO₂, IrO₂ and SnO₂, in r²SCAN+rVV10, PBEsol and the LDA: 6 changes are off by 10%, 17% and 16% of their mean size (mark 20%); the sign is right in 6, 6 and 6 of 6 (mark 100%). That passes.", "Undoped oxides' lattice constants at room temperature, in r²SCAN+rVV10, PBEsol and the LDA: 12 values are off by a mean 0.2%, 0.3% and 1.2%, or with signs −0.2%, −0.3% and −1.2% (mark 0.5%). That passes.", "Undoped oxides' optical permittivity, which for the first method is PBEsol's on its structure, in r²SCAN+rVV10, PBEsol and the LDA: 7 values are off by a mean 15%, 16% and 15%, or with signs 15%, 16% and 15% (mark 10%). That misses.", "Undoped oxides' gaps, mostly optical ones, in HSE06, the dielectric-dependent hybrid, r²SCAN+rVV10, PBEsol and the LDA: 18 values are off by a mean 8%, 6%, 29%, 42% and 40%, or with signs −2.6%, 3.0%, −29%, −42% and −40% (mark 10%); 11 changes are off by 38%, 20%, 38%, 48% and 43% of their mean size (mark 50%); the sign is right in 10, 11, 10, 9 and 10 of 11 (mark 80%). That passes.", "Undoped SrTiO₃ is slightly ferroelectric here in r²SCAN+rVV10 and PBEsol, but not in the LDA, so a change that undoes this can raise its permittivity. The real crystal isn't polar even when cold, because of its ions' quantum motion, which is left out here.", "A ferroelectric cell's permittivity is that of one frozen domain. So a dopant or strain that makes it more polar can lower it here, and yet raise it at room temperature, by bringing the Curie point nearer. No such permittivity has a check against measurements.", "A finer k-mesh moved a soft mode's force constant by up to 0.1 eV/Å² in rutile, anatase and SrTiO₃, which is about 3% of a permittivity of 100, and 30% of one of 1,000. Equivalent axes can differ by as much. Four cases were repeated whole on finer meshes, which moved their gaps by under 1%.", "In the first 63 repeats in Quantum ESPRESSO, with other potentials, PBEsol's 1/ε differed by a median 3%. Soft crystals differed more: KTaO₃'s permittivity was about 330 here and 2,500 there, and BaO's 109 and 75.", "A doped cell is one arrangement, and not an average over them. So the arrangement, and the cell's shape, can decide the sign of a change, and of a trend with the share.", "The learned potential slightly favours polar forms. Of the first 135 cells that were searched again from another seed, two ended lower, by 1 and 4 meV per formula unit. "], "doubts": ["Some of these results are doubtful; see the notes after them."], "static_permittivity_along_a_b_c": {"r²SCAN+rVV10": [42.1, 253, 206], "PBEsol": [40.0, 366, 256], "LDA": [45.7, 362, 142]}, "optical_permittivity_along_a_b_c": {"PBEsol on the r²SCAN+rVV10 structure": [5.58, 6.09, 6.09], "PBEsol": [5.54, 6.06, 6.06], "LDA": [5.72, 6.14, 6.16]}, "normal to the film": {"static_permittivity's_numerical_range": {"r²SCAN+rVV10": [125, 188], "PBEsol": [152, 362], "LDA": [145, 441]}, "permittivity_between_fields_of_±1_MV_per_cm": {"r²SCAN+rVV10": 120, "PBEsol": 130, "LDA": 127}, "polarisation_gained_in_each_field_uC_per_cm2": {"r²SCAN+rVV10": [11.74, 9.37], "PBEsol": [12.63, 10.17], "LDA": [12.46, 9.84]}, "energy_stored_in_each_field_J_per_cm3": {"r²SCAN+rVV10": [5.45, 4.13], "PBEsol": [5.35, 4.17], "LDA": [5.34, 4.03]}}, "soft_mode_along_a_b_c_per_cm": {"r²SCAN+rVV10": [58, 54, 93], "PBEsol": [62, 40, 83], "LDA": [68, 37, 104]}, "its_share_of_the_ions'_permittivity": {"r²SCAN+rVV10": [0.12, 0.71, 0.68], "PBEsol": [0.12, 0.79, 0.77], "LDA": [0.15, 0.81, 0.37]}, "the_cell's_lowest_and_highest_optical_vibration_per_cm": {"PBEsol": [40, 811]}, "gap_eV": {"r²SCAN+rVV10": 2.46, "PBEsol": 2.08, "LDA": 2.09, "HSE06": 3.61, "dielectric-dependent hybrid": 3.6}, "dielectric-dependent_hybrid's_share_of_exact_exchange": 0.169, "space_group": {"r²SCAN+rVV10": "Pm, with a polar distortion", "PBEsol": "Pm, with a polar distortion", "LDA": "Pm, with a polar distortion"}, "a_b_c_A": {"r²SCAN+rVV10": [3.899, 3.84, 3.868], "PBEsol": [3.901, 3.83, 3.863], "LDA": [3.849, 3.8, 3.823]}, "angles_deg": {"r²SCAN+rVV10": [90.0, 90.0, 89.9], "PBEsol": [90.0, 90.0, 89.9], "LDA": [90.0, 90.0, 89.9]}, "volume_per_formula_unit_A3": {"r²SCAN+rVV10": 57.91, "PBEsol": 57.71, "LDA": 55.91}, "mean_polar_shift_of_Ti_along_a_b_c_A": {"r²SCAN+rVV10": [-0.147, -0.002, 0.0], "PBEsol": [-0.156, -0.003, 0.0], "LDA": [-0.133, -0.003, 0.0]}, "mean_angle_at_the_anions_that_join_octahedra_deg": {"r²SCAN+rVV10": 161.1, "PBEsol": 160.2, "LDA": 159.8}, "as_a_film": {"normal_along_a_b_c": [0.7, 0.71, 0.0], "mean_stress_in_the_plane_GPa": {"r²SCAN+rVV10": 0.6, "PBEsol": 0.7, "LDA": 0.5}, "energy_over_the_stress-free_cell_meV_per_formula_unit": {"r²SCAN+rVV10": 2.1, "PBEsol": 2.6, "LDA": 1.2}}, "what_explains_them_in_r²SCAN+rVV10": {"by_element": {"Sr": {"mean_bond_A": 2.679, "shortest_bond_A": 2.458, "coordination": 10.3, "largest_shift_A": 0.17, "mean_PBEsol_born_charge_along_a_b_c_e": [2.65, 2.53, 2.48]}, "Ca": {"mean_bond_A": 2.513, "shortest_bond_A": 2.379, "coordination": 8.2, "largest_shift_A": 0.47, "mean_PBEsol_born_charge_along_a_b_c_e": [2.48, 2.52, 2.58]}, "Ti": {"mean_bond_A": 1.94, "shortest_bond_A": 1.823, "coordination": 5.6, "largest_shift_A": 0.18, "mean_PBEsol_born_charge_along_a_b_c_e": [5.9, 6.84, 6.82]}, "O": {"largest_shift_A": 0.38, "mean_PBEsol_born_charge_along_a_b_c_e": [-2.82, -3.12, -3.12]}}, "framework's_bonds": {"ideal": 48, "lost": 0, "new": 0}, "valence_edge": {"over_the_mean_potential_at_the_oxygen_cores_eV": 122.16, "elements'_shares": {"O": 0.98}}, "conduction_edge": {"over_the_mean_potential_at_the_oxygen_cores_eV": 124.62, "elements'_shares": {"Ti": 0.94}}}, "changes": {"from": "perovskite SrTiO₃ with 4 Ca for Sr in 8 formula units, with its cations in a quasi-random order, stress-free", "1000 over the mean static permittivity": {"r²SCAN+rVV10": -1.5, "PBEsol": -1.3, "LDA": -0.6, "methods_agree_on_the_sign": "yes"}, "the gap, in eV": {"r²SCAN+rVV10": 0.0, "PBEsol": 0.01, "LDA": 0.0, "HSE06": 0.0, "dielectric-dependent hybrid": -0.01, "methods_agree_on_the_sign": "too close to tell"}}, "r²SCAN+rVV10_structure": {"cell_A": [[7.799, -0.056, 0.0], [0.064, 7.679, 0.0], [0.0, 0.0, 7.735]], "fractional_positions": {"Sr": "0.0080 0.9998 0.0000; 0.0007 0.9999 0.5000; 0.9869 0.5000 0.5000; 0.5052 0.9999 0.0000", "Ca": "0.9481 0.5000 0.0000; 0.4540 0.9999 0.5000; 0.4929 0.5000 0.0000; 0.4855 0.4994 0.5000", "Ti": "0.2428 0.2566 0.2460; 0.2428 0.2566 0.7540; 0.2429 0.7431 0.2461; 0.2429 0.7431 0.7539; 0.7363 0.2471 0.2556; 0.7363 0.2471 0.7444; 0.7363 0.7527 0.2556; 0.7363 0.7527 0.7444", "O": "0.2910 0.2471 0.0000; 0.0088 0.2860 0.2187; 0.2291 0.0002 0.2561; 0.2320 0.2609 0.5000; 0.0088 0.2860 0.7813; 0.2291 0.0002 0.7439; 0.2908 0.7532 0.0000; 0.0089 0.7142 0.2188; 0.3046 0.5000 0.2481; 0.2321 0.7394 0.5000; 0.0089 0.7142 0.7812; 0.3046 0.5000 0.7519; 0.7205 0.2772 0.0000; 0.5065 0.2146 0.2844; 0.7844 0.0001 0.2270; 0.7873 0.2357 0.5000; 0.5065 0.2146 0.7156; 0.7844 0.0001 0.7730; 0.7206 0.7229 0.0000; 0.5064 0.7857 0.2841; 0.7215 0.5001 0.2744; 0.7872 0.7646 0.5000; 0.5064 0.7857 0.7159; 0.7215 0.5001 0.7256"}}, "notes_on_the_results": {"doubts": ["In r²SCAN+rVV10, PBEsol and the LDA a vibration that carries a dipole is so soft that the static permittivity normal to the film is uncertain by more than 20%.", "The dopants have one of several orientations to the film, the same at every strain. In the stress-free cell, PBEsol's permittivity is 199 normal to this plane, and 82.5 to 240 over the planes that are equivalent without dopants or distortions.", "In r²SCAN+rVV10, PBEsol and the LDA the cell is polar, so its permittivity may be a frozen ferroelectric's, and far from that at room temperature."]}, "run_times": ["a search with the learned potential PET-MAD, 2 runs (40 atoms): 148 to 303 s each on 16 vCPUs (AMD EPYC, Intel Xeon).", "PBEsol relaxation in VASP, 8 runs (40 atoms): 241 to 466 s each on 32 vCPUs (AMD EPYC, Intel Xeon).", "PBEsol forces on displaced atoms in VASP, 13 runs (40 atoms): 858 to 2,587 s each on 32 vCPUs (AMD EPYC, Intel Xeon).", "r²SCAN+rVV10 relaxation in VASP, 2 runs (40 atoms): 1,100 to 1,274 s each on 32 vCPUs (AMD EPYC, Intel Xeon).", "PBEsol permittivity and Born charges by perturbation theory in VASP, 3 runs (40 atoms): 2,027 to 4,755 s each on 32 vCPUs (AMD EPYC, Intel Xeon).", "r²SCAN+rVV10 forces on displaced atoms in VASP, 9 runs (40 atoms): 812 to 1,383 s each on 32 vCPUs (AMD EPYC).", "r²SCAN+rVV10 relaxation under constant forces in VASP, 4 runs (40 atoms): 1,079 to 1,734 s each on 32 vCPUs (AMD EPYC, Intel Xeon).", "r²SCAN+rVV10 levels on a fine mesh in VASP (40 atoms): 607 s on 32 vCPUs (AMD EPYC).", "PBEsol relaxation under constant forces in VASP, 2 runs (40 atoms): 559 to 653 s each on 32 vCPUs (AMD EPYC).", "PBEsol levels on a fine mesh in VASP, 3 runs (40 atoms): 520 to 2,909 s each on 32 vCPUs (AMD EPYC).", "LDA relaxation in VASP, 2 runs (40 atoms): 342 to 902 s each on 32 vCPUs (AMD EPYC, Intel Xeon).", "LDA forces on displaced atoms in VASP, 4 runs (40 atoms): 241 to 1,967 s each on 32 vCPUs (AMD EPYC, Intel Xeon).", "LDA permittivity and Born charges by perturbation theory in VASP (40 atoms): 1,454 s on 32 vCPUs (AMD EPYC).", "LDA relaxation under constant forces in VASP, 2 runs (40 atoms): 373 to 561 s each on 32 vCPUs (AMD EPYC, Intel Xeon).", "LDA levels on a fine mesh in VASP (40 atoms): 635 s on 32 vCPUs (AMD EPYC).", "HSE06 single point in VASP, 2 runs (40 atoms): 1,031 to 1,207 s each on 32 vCPUs (AMD EPYC, Intel Xeon).", "dielectric-dependent hybrid single point in VASP (40 atoms): 1,127 s on 32 vCPUs (AMD EPYC)."]}